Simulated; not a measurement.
{"formula": "BaPdPtSn2", "space_group": "I-4m2", "property": "orbital make-up of the electronic states", "method": {"name": "r²SCAN, with Löwdin's projections of the states", "program": "our DFT code", "known_error": "In our tests on 61 crystals, our DFT code and VASP agreed within 0.05 eV on a centre and 1 point on a share nine times in ten, but another choice of orbitals often changes a share by 10 to 60% of itself, and typically moves a centre by 0.1 eV, or by 0.3 for an early metal's d and 0.7 for a metal's p."}, "notes": ["Our DFT code projects the states on free atoms' orbitals, made orthogonal by Löwdin's method, and our own script averages over energy, so counts and shares are approximate.", "A shell's centre is the mean energy of the middle 80% of its filled states, over all its element's atoms, and its marks are the means around their 10% and 90% points. Its count includes its share of the bonds, so a formally empty shell has one too.", "Energies are from the Fermi level, and states are counted down to −12 eV, or −17 for Ba 5p, Sn 5s and Sn 5p. A shell may have gaps between its marks, so its centre is a mean and needn't be a level. Weight in a distant band can pull a mark far out, and the centre too.", "Densities of states are of both spins, and are converged to about 5%, except beside narrow peaks and in dips. Those at the Fermi level are averaged over about 0.1 eV, so beside a steep edge they take in its tail.", "The rest of the states lies in shells that aren't named, such as most elements' outer s, or in no orbital, as between the atoms. Most metals' empty p shells aren't projected on, so their neighbours' counts and shares take in part of that weight.", "The empty d shell of Ba is projected on for the shares, and not for the counts.", "The d shell of Ba is wide enough to take in part of the neighbours' states, so its weight at the Fermi level can be too high.", "These states are calculated without spin–orbit coupling, which would split Ba 5p, Pt 5d and Sn 5p."], "caution": "The crystal's structure or ground state is in some doubt; see the notes after the results.", "values": {"filled_shells": {"Ba 5p": {"electrons_per_atom": 6.0, "centre_eV": -13.67, "lower_mark_eV": -13.8, "upper_mark_eV": -13.3}, "Pd 4d": {"electrons_per_atom": 9.4, "centre_eV": -3.11, "lower_mark_eV": -4.3, "upper_mark_eV": -1.9}, "Pt 5d": {"electrons_per_atom": 9.2, "centre_eV": -3.21, "lower_mark_eV": -4.5, "upper_mark_eV": -1.7}, "Sn 5s": {"electrons_per_atom": 1.5, "centre_eV": -7.53, "lower_mark_eV": -9.0, "upper_mark_eV": -2.0}, "Sn 5p": {"electrons_per_atom": 2.9, "centre_eV": -2.87, "lower_mark_eV": -5.6, "upper_mark_eV": -0.4}}, "states_at_the_fermi_level_per_eV_per_atom": 0.58, "mean_states_per_eV_per_atom_in_ranges_from_the_fermi_level": {"−1.5 to 0 eV": 0.54, "−0.3 to 0 eV": 0.55, "0 to 0.3 eV": 0.6, "0 to 1.5 eV": 0.43}, "shares_at_the_fermi_level_percent": {"Sn 5p": 42, "Ba 5d": 21, "Pt 5d": 13, "Pd 4d": 11, "Sn 5s": 4, "the rest": 8}, "states_at_the_fermi_level_per_eV_per_atom_of_its_element": {"Ba 5d": 0.6, "Pd 4d": 0.31, "Pt 5d": 0.39, "Sn 5s": 0.064, "Sn 5p": 0.61}}, "structure": {"cell": {"a": 4.789, "c": 11.073}, "sites": [["Ba", "2a", 0, 0, 0], ["Pd", "2c", 0, 0.5, 0.25], ["Pt", "2d", 0, 0.5, 0.75], ["Sn", "4e", 0, 0, 0.3569]], "relaxed_in": "r²SCAN", "starting_structure": "a calculated one from the Alexandria database"}, "ground_state": {"method": "r²SCAN", "program": "our DFT code", "energy_above_hull_meV_per_atom": 68, "magnetic_order": "none"}, "notes_on_the_results": {"notes": ["Within 1.5 eV of the Fermi level the density of states, per eV and atom and averaged over about 0.1 eV, is highest (0.74) at −1.15 eV. It stays above half of that from −1.33 to +0.93 eV. Within 1.5 eV of the Fermi level it is lowest (0.18) at the lower end of that range.", "The remaining notes are on the crystal's structure and ground state.", "The crystal lies 68 meV per atom above another structure of this formula, one built by analogy with a form of BaPtAuSn₂, in space group P4/nmm."]}, "run_times": {"this_property": ["Our DFT code, r²SCAN single point with density of states, 2 runs (5 atoms, 8×8×8 k-mesh, 15×15×15 k-mesh for the density of states): 59 to 78 s each on 4 vCPUs.", "Of these, the runs added for the analysis of the shells (methods run: r²SCAN) used 5.2 vCPU-minutes.", "Of these, the runs added for the analysis of the Fermi level (methods run: r²SCAN) used 3.9 vCPU-minutes.", "A calculation may also rest on runs that weren't added for it."]}}